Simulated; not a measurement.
{"formula": "Tl3In4GaI8", "space_group": "R-3m", "property": "orbital make-up of the electronic states", "method": {"name": "r²SCAN+rVV10, with Löwdin's projections of the states", "program": "our DFT code", "known_error": "In our tests on 61 crystals, our DFT code and VASP agreed within 0.05 eV on a centre and 1 point on a share nine times in ten, but another choice of orbitals often changes a share by 10 to 60% of itself, and typically moves a centre by 0.1 eV, or by 0.3 for an early metal's d and 0.7 for a metal's p."}, "notes": ["Our DFT code projects the states on free atoms' orbitals, made orthogonal by Löwdin's method, and our own script averages over energy, so counts and shares are approximate.", "A shell's centre is the mean energy of the middle 80% of its filled states, over all its element's atoms, and its marks are the means around their 10% and 90% points. Its count includes its share of the bonds, so a formally empty shell has one too.", "Energies are from the valence-band top, and states are counted down to −17 eV. A shell may have gaps between its marks, so its centre is a mean and needn't be a level. Weight in a distant band can pull a mark far out, and the centre too.", "The shares of the highest filled and the lowest empty state are means over any states that are degenerate with them. Those within 0.3 eV can differ, since a flatter band nearby can outweigh that state.", "The rest of the states lies in shells that aren't named, such as most elements' outer s, or in no orbital, as between the atoms.", "These states are calculated without spin–orbit coupling, which would split I 5p, In 5p and Tl 6p.", "The remaining notes are on the crystal's structure and ground state.", "Without spin–orbit coupling, the gap in r²SCAN+rVV10 of a halide of Tl or Pb is typically about 10% too narrow.", "With spin–orbit coupling a gap in r²SCAN+rVV10 is usually too narrow, so it needn't be nearer the real one than the gap without."], "values": {"filled_shells": {"Tl 6s": {"electrons_per_atom": 2.0, "centre_eV": -4.85, "lower_mark_eV": -5.8, "upper_mark_eV": -1.4}, "Tl 6p": {"electrons_per_atom": 1.0, "centre_eV": null, "lower_mark_eV": null, "upper_mark_eV": -1.2}, "In 5s": {"electrons_per_atom": 1.9, "centre_eV": -3.18, "lower_mark_eV": -4.9, "upper_mark_eV": -0.6}, "In 5p": {"electrons_per_atom": 1.0, "centre_eV": null, "lower_mark_eV": null, "upper_mark_eV": -1.8}, "Ga 4s": {"electrons_per_atom": 2.0, "centre_eV": -4.23, "lower_mark_eV": -5.5, "upper_mark_eV": -1.0}, "Ga 4p": {"electrons_per_atom": 1.0, "centre_eV": null, "lower_mark_eV": null, "upper_mark_eV": -1.5}, "I 5p": {"electrons_per_atom": 5.2, "centre_eV": -2.56, "lower_mark_eV": -4.5, "upper_mark_eV": -1.1}}, "shares_within_0.3_eV_of_the_valence_band_top_percent": {"I 5p": 52, "In 5s": 30, "Tl 6s": 11, "Tl 6p": 3, "In 5p": 1, "Ga 4s": 1, "the rest": 1}, "shares_within_0.3_eV_of_the_conduction_band_bottom_percent": {"In 5p": 41, "Tl 6p": 24, "Ga 4p": 15, "I 5p": 3, "In 5s": 1, "the rest": 16}, "shares_of_the_highest_filled_state_percent": {"I 5p": 55, "In 5s": 31, "Tl 6s": 13, "the rest": 1}, "shares_of_the_lowest_empty_state_percent": {"In 5p": 42, "Tl 6p": 23, "Ga 4p": 17, "the rest": 17}}, "structure": {"cell": {"a": 9.72, "c": 23.781}, "sites": [["Tl", "9d", 0.5, 0, 0.5], ["In", "3a", 0, 0, 0], ["In", "9e", 0.5, 0, 0], ["Ga", "3b", 0, 0, 0.5], ["I", "6c", 0, 0, 0.2511], ["I", "18h", 0.1621, 0.8379, 0.5821]], "relaxed_in": "r²SCAN+rVV10", "starting_structure": "a calculated one from the Alexandria database"}, "ground_state": {"method": "r²SCAN+rVV10", "program": "our DFT code", "energy_above_hull_meV_per_atom": 65, "magnetic_order": "none"}, "notes_on_the_results": {"notes": ["Part of Tl 6p lies far down, among the s bands, which pull its lower mark down to −12.8 eV, and can pull its centre too, which comes out at −4.17 eV, so neither is given as a value.", "Part of In 5p lies far down, among the s bands, which pull its lower mark down to −12.8 eV, and can pull its centre too, which comes out at −4.07 eV, so neither is given as a value.", "Part of Ga 4p lies far down, among the s bands, which pull its lower mark down to −12.5 eV, and can pull its centre too, which comes out at −3.86 eV, so neither is given as a value."]}, "run_times": {"this_property": ["Our DFT code, r²SCAN+rVV10 single point with density of states (16 atoms, 4×4×4 k-mesh, 7×7×7 k-mesh for the density of states): 90 s on 16 vCPUs (Intel Xeon)."]}}